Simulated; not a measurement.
{"formula": "PuSe2Cl4", "space_group": "P-1", "property": "magnetic ground state among collinear orders", "method": {"name": "r²SCAN+rVV10", "program": "dft", "known_error": "On compounds of Ce, Yb and the actinides in our tests, it told rightly whether a magnet has a net moment or is an antiferromagnet in 29 of 41, and gave moments to 30 of 43 that have no magnetic order."}, "notes": ["The moments are spins alone, and a site's is that within a sphere whose radius is about 0.4 of its atom's shortest bond.", "A label such as Cl1 counts that element's sites, in the structure's order.", "The values with spin–orbit coupling rest on a further run, with no atom moved and the spins started along c. All the others leave it out. A small change in an actinide's spin doesn't show that the coupling matters little.", "The polarisation is averaged over about 0.1 eV.", "A partly filled 5f shell has several states in r²SCAN, and a calculation can end in one that is up to 0.1 eV per atom above the lowest, with another gap and another ranking of the magnetic orders.", "The moments on plutonium are the spins alone, without the orbital moment, which opposes the spin and is usually as large or larger. The real moments on plutonium, and their order, may be quite different, or they may vanish. With five 5f electrons plutonium's real moment is about 1 μB at most, and with six it is zero, so a larger spin here doesn't mean a larger real moment.", "r²SCAN+rVV10 can give a metal moments that are too large, or that the real one lacks, and can choose the wrong order."], "caution": "Some of these results are doubtful; see the notes after them.", "values": {"magnetic_order": "ferromagnetic", "kind_of_order_is_decided_in_this_method": false, "net_moment_μB_per_formula_unit": 4.47, "magnetisation_T": 0.24, "site_moments_μB": {"Pu": 4.21, "Cl1": -0.04}, "spin_polarisation_at_fermi_level_percent": 76, "with_spin_orbit": {"sizes_of_spin_moments_μB": {"Pu": 4.0}, "net_spin_moment_μB_per_formula_unit": 4.37}, "without_it_on_the_same_k_points": {"sizes_of_spin_moments_μB": {"Pu": 4.21}, "net_spin_moment_μB_per_formula_unit": 4.51}, "list_of_orders": [{"order": "spins opposed in none of the Pu–Pu pairs at 3.91 Å, all at 6.93 Å and all at 8.02 Å", "energy_meV_per_magnetic_atom": -4.0}, {"order": "parallel spins", "energy_meV_per_magnetic_atom": 0}, {"order": "spins opposed in none of the Pu–Pu pairs at 3.91 Å, none at 6.93 Å and all at 8.02 Å", "energy_meV_per_magnetic_atom": 1.9}, {"order": "spins opposed in half of the Pu–Pu pairs at 3.91 Å, all at 6.93 Å and half at 8.02 Å", "energy_meV_per_magnetic_atom": 7.4}, {"order": "spins opposed in all of the Pu–Pu pairs at 3.91 Å, none at 6.93 Å and none at 8.02 Å", "energy_meV_per_magnetic_atom": 9.2}]}, "structure": {"cell": {"a": 3.923, "b": 6.928, "c": 8.039, "alpha": 86.14, "beta": 77.74, "gamma": 90.96}, "sites": [["Pu", "1a", 0, 0, 0], ["Se", "2i", 0.2571, 0.4043, 0.4858], ["Cl", "2i", 0.1735, 0.9141, 0.6897], ["Cl", "2i", 0.4613, 0.7402, 0.0708]], "relaxed_in": "r²SCAN+rVV10", "starting_structure": "a calculated one from the Alexandria database"}, "ground_state": {"method": "r²SCAN+rVV10", "program": "dft", "energy_above_hull_meV_per_atom": 135}, "notes_on_the_results": {"notes": ["By their coarse meshes of k-points, the list's energies can be several meV off.", "Started from a learned potential's guess instead, DFT relaxes the crystal into another form, with space group P-1 and 28.61 Å³ per atom, which is 25 meV per atom lower, and which the energy above the hull doesn't count. That form is ferromagnetic, with moments of up to 4.20 μB within atomic spheres.", "The magnetic order is undecided, since the lowest states are too close to rank with confidence. One of them has opposed spins and no net moment, and the values are for another.", "This is the lowest state found from 13 collinear starts. The list's distances and energies, per Pu, are from rougher runs with fewer k-points, on the structure relaxed from parallel spins. With the two compared states relaxed and with the full k-points, the best other state lies 0.4 meV per Pu higher. The list leaves out further states, from +9.2 up.", "r²SCAN puts the filled 5f levels of plutonium too high and the empty ones too low, which can close a gap, and then makes its magnetic order and spin polarisation unreliable. Such salts are usually insulators, so the real crystal may well have a gap."]}}